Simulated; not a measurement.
{"material": "amorphous Al₂SiO₅", "defect": "Ge in place of Al", "method": "These results are calculated by density functional theory, in the hybrid HSE06 unless a key names another functional. The film is modelled by 6 periodic cells, with no surface, which were chosen from 8 for a low energy, a wide gap and few dangling bonds. First the learned potential PET-MAD-S 1.6 quenched them from the melt at about 70 K/ps, with springs to keep hot anions from pairing. r²SCAN then aged each by keeping whichever of over 100 local disturbances lowered it, and r²SCAN+rVV10 relaxed it to zero stress. Plain r²SCAN then relaxed its atoms once more. Each site is a random Al atom of a cell. The film only relaxes about the defect, and isn't melted or annealed with it, so an impurity that was there during growth may be bonded otherwise. Our plane-wave PAW DFT code relaxed each charge at fixed volume and spin, first in r²SCAN (500 eV) from distorted starts and from the neighbouring charges' structures, and then in HSE06 (450 eV) from the best of those, at the k-point (¼, ¼, ¼), with Γ too for the band edges. Spin–orbit coupling and zero-point motion are left out. Charged cells have Kumagai and Oba's correction, and vertical levels that of Gake et al., both in our own code, with the film's dielectric constants from perturbation theory in r²SCAN, at Γ in one to three of its cells.", "known_error": "In our tests, mostly on vacancies, H and main-group guests in oxides and nitrides, a site's thermodynamic level in HSE06 moved by 0.05 eV in VASP at the same structures (root mean square), by 0.2 in a cell four times as large, and by 0.2 with 60% more starts, which moved a mean of six sites by 0.1. Most hardly moved, and a few by 1 eV or more. Those starts moved HSE06's vertical levels by 0.4 eV, and formation energies in both HSE06 and r²SCAN by 0.2, apart from two sites in Si₃N₄. Where we compared them, HSE06's gaps of such cells lay from about 1.5 eV under measured ones (SiO₂ and AlN) to about 1 over (Nb₂O₅), so whether a level near an edge is in a real film's gap isn't settled.", "check_against_measurements": "In HSE06, eleven vertical levels in amorphous oxides were 0.9 eV from measured absorption, photoemission and detrapping energies (root mean square), which misses our bar of 0.6, though an absorption also has the attraction that these leave out. The error in a change was 1.2 eV, against 2.1 for predicting none. HSE06's thermodynamic levels in two silicate glasses failed against redox potentials in melts: under 80% of pairs were in order, and changes were worse than predicting none. A melt compensates each charge and these cells don't, and the errors follow the defect's charge, by about 1 eV for each unit.", "warnings": ["Some of these results are doubtful; see the notes after them."], "definitions": "A level is the Fermi level at which two relaxed charges are equal in energy, whatever barrier lies between them. A vertical level keeps the atoms of its first charge, and has no attraction between electron and hole. Each method's edges are its own highest filled and lowest empty levels of the same cell with nothing added. They can be tail states, and they and the film's own traps can lie on the miscoordinated atoms that a fast quench leaves. U is the level at which a charge gains an electron less that at which it loses one. It is given only at sites where every carrier is on or beside the defect, and the spin on the Ge changes in both steps with no bond between anions made or broken, so its mean needn't be the difference of the mean levels. A carrier counts as spread if under about half of it lies in a sphere of 15 atoms' volume. So small a cell can't hold a shallow, hydrogen-like state. A state with no unpaired electron is spin-restricted. Each method has its own state of each charge, which is the lowest that it found, except that one with a spread carrier has to be 0.7 eV lower to count, and one with a carrier trapped elsewhere 0.5 eV. Charges that weren't tried can be lower, as the film itself can trap further carriers. A bond is any contact within 0.45 Å of the covalent radii's sum that no third atom bridges at over 80°. Formation energies have the Fermi level at the method's own valence edge, and exchange atoms with Ge and fcc Al. They leave out what the glass itself gained, where undoing the defect shows a gain. If the Ge held all the change, its formal valence would be the charge plus 3.", "charges_tried": ["+1", "0", "−1"], "sites": 6, "levels": [{"charges": "+1/0", "above_valence_edge_in_hse06_ev": {"mean": 3.72, "standard_deviation": 0.4, "sites": 6}, "below_conduction_edge_in_hse06_ev": {"mean": 2.02, "standard_deviation": 0.34, "sites": 6}, "above_valence_edge_by_site_in_hse06_ev": [3.76, 3.21, 4.38, 3.91, 3.49, 3.57], "above_valence_edge_in_r2scan_ev": {"mean": 2.76, "standard_deviation": 0.38, "sites": 6}}, {"charges": "0/−1", "above_valence_edge_in_hse06_ev": {"mean": 3.23, "standard_deviation": 0.22, "sites": 6}, "below_conduction_edge_in_hse06_ev": {"mean": 2.51, "standard_deviation": 0.23, "sites": 6}, "above_valence_edge_by_site_in_hse06_ev": [3.08, 3.05, 3.55, 3.24, 3.02, 3.44], "above_valence_edge_in_r2scan_ev": {"mean": 2.38, "standard_deviation": 0.22, "sites": 6}}, {"charges": "+1/−1", "above_valence_edge_in_hse06_ev": {"mean": 3.47, "standard_deviation": 0.29, "sites": 6}, "below_conduction_edge_in_hse06_ev": {"mean": 2.26, "standard_deviation": 0.25, "sites": 6}, "above_valence_edge_by_site_in_hse06_ev": [3.42, 3.13, 3.97, 3.57, 3.26, 3.5], "above_valence_edge_in_r2scan_ev": {"mean": 2.57, "standard_deviation": 0.27, "sites": 6}}], "vertical_levels": [{"from_charge": "+1", "to_charge": "0", "above_valence_edge_in_hse06_ev": {"mean": 5.59, "standard_deviation": 0.16, "sites": 3}, "below_conduction_edge_in_hse06_ev": {"mean": 0.08, "standard_deviation": 0.12, "sites": 3}, "above_valence_edge_by_site_in_hse06_ev": [null, 5.59, null, null, 5.75, 5.43], "notes_on_hse06": ["At 3 of the 6 sites there is no value, as a carrier lay away from the defect, the orbital nearest the gap wasn't the defect's, the changed state wasn't found on it, or a calculation failed. The mean leaves such sites out.", "At 1 of the 6 sites it lies within the conduction band."]}, {"from_charge": "0", "to_charge": "+1", "above_valence_edge_in_hse06_ev": {"mean": 1.26, "standard_deviation": 0.43, "sites": 6}, "below_conduction_edge_in_hse06_ev": {"mean": 4.48, "standard_deviation": 0.42, "sites": 6}, "above_valence_edge_by_site_in_hse06_ev": [1.0, 0.69, 1.93, 1.32, 1.08, 1.52]}, {"from_charge": "0", "to_charge": "−1", "above_valence_edge_in_hse06_ev": {"mean": 5.27, "standard_deviation": 0.39, "sites": 6}, "below_conduction_edge_in_hse06_ev": {"mean": 0.46, "standard_deviation": 0.34, "sites": 6}, "above_valence_edge_by_site_in_hse06_ev": [5.18, 4.87, 6.01, 5.19, 5.09, 5.32], "notes_on_hse06": ["At 1 of the 6 sites it lies within the conduction band."]}, {"from_charge": "−1", "to_charge": "0", "above_valence_edge_in_hse06_ev": {"mean": 1.2, "standard_deviation": 0.24, "sites": 6}, "below_conduction_edge_in_hse06_ev": {"mean": 4.54, "standard_deviation": 0.33, "sites": 6}, "above_valence_edge_by_site_in_hse06_ev": [1.05, 1.43, 0.94, 1.07, 1.17, 1.55]}], "u_by_charge_in_hse06_ev": {"0": {"mean": -0.49, "standard_deviation": 0.29, "sites": 6}}, "states_in_hse06": [{"charge": "+1", "sites_where_it_is_the_lowest_of_the_charges_tried_somewhere_in_the_gap": 6, "sites_by_unpaired_electrons": {"0": 6}, "bonds_of_the_added_Ge": {"O": {"mean_number": 4.5, "mean_length_angstrom": 1.81}}, "formation_energy_in_r2scan_ev": {"mean": 2.85, "standard_deviation": 0.36, "sites": 6}}, {"charge": "0", "sites_by_where_its_carriers_lie": {"on or beside the defect": 6}, "sites_where_it_is_the_lowest_of_the_charges_tried_somewhere_in_the_gap": 0, "sites_by_unpaired_electrons": {"1": 6}, "sites_by_element_with_most_spin": {"Ge": 6}, "spin_on_the_added_Ge_where_the_state_has_unpaired_electrons": {"mean": 0.48, "standard_deviation": 0.03, "sites": 6}, "bonds_of_the_added_Ge": {"O": {"mean_number": 4.2, "mean_length_angstrom": 1.92}}, "formation_energy_in_r2scan_ev": {"mean": 5.6, "standard_deviation": 0.27, "sites": 6}}, {"charge": "−1", "sites_by_where_its_carriers_lie": {"on or beside the defect": 6}, "sites_where_it_is_the_lowest_of_the_charges_tried_somewhere_in_the_gap": 6, "sites_by_unpaired_electrons": {"0": 6}, "bonds_of_the_added_Ge": {"O": {"mean_number": 3.2, "mean_length_angstrom": 2.0}}, "formation_energy_in_r2scan_ev": {"mean": 7.99, "standard_deviation": 0.42, "sites": 6}}], "film": {"cells": 6, "atoms_in_a_cell": {"Al": 28, "O": 70, "Si": 14}, "atoms_of_all_its_cells_by_number_of_bonds_in_r2scan": {"Al": {"4": 94, "5": 68, "6": 6}, "O": {"2": 172, "3": 244, "4": 4}, "Si": {"4": 80, "5": 4}}, "density_in_r2scan_rvv10_g_per_cm3": 2.79, "static_dielectric_constant_in_r2scan": 6.5, "electronic_dielectric_constant_in_r2scan": 2.54, "gap_in_hse06_ev": 5.74, "gap_in_r2scan_ev": 4.6, "cells_found_to_trap_one_hole_stably_with_nothing_added_in_hse06": "6 of 6", "level_of_that_hole_above_valence_edge_in_hse06_ev": {"mean": 0.53, "standard_deviation": 0.25, "sites": 6}, "cells_found_to_trap_one_electron_stably_with_nothing_added_in_hse06": "3 of 6"}, "notes_on_the_results": {"warnings": ["HSE06 often shares a hole between two O in silica, as at five of our six sites of Al there, where spin resonance finds it on one."]}, "run_times": ["a batch of r²SCAN relaxations in our DFT code, 75 runs (112 atoms): 14 to 563 s each on 16 vCPUs (AMD EPYC, Intel Xeon).", "a batch of r²SCAN single points in our DFT code, 6 runs (112 atoms): 9 to 12 s each on 16 vCPUs (AMD EPYC).", "a batch of HSE06 relaxations in our DFT code, 31 runs (112 atoms): 48 to 384 s each on 16 vCPUs (AMD EPYC).", "a batch of HSE06 single points in our DFT code, 12 runs (112 atoms): 20 to 533 s each on 16 vCPUs (AMD EPYC)."]}